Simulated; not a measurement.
{"formula": "Mg6ZnBi", "space_group": "Amm2", "property": "orbital make-up of the electronic states", "method": {"name": "r²SCAN, with Löwdin's projections of the states", "program": "our DFT code", "known_error": "In our tests on 61 crystals, our DFT code and VASP agreed within 0.05 eV on a centre and 1 point on a share nine times in ten, but another choice of orbitals often changes a share by 10 to 60% of itself, and typically moves a centre by 0.1 eV, or by 0.3 for an early metal's d and 0.7 for a metal's p."}, "notes": ["Our DFT code projects the states on free atoms' orbitals, made orthogonal by Löwdin's method, and our own script averages over energy, so counts and shares are approximate.", "A shell's centre is the mean energy of the middle 80% of its filled states, over all its element's atoms, and its marks are the means around their 10% and 90% points. Its count includes its share of the bonds, so a formally empty shell has one too.", "In our tests against measurement (in arXiv:1505.05245 and arXiv:2007.11150), r²SCAN put the d states of Zn and Cd 1.6 to 3.2 eV too high.", "Energies are from the Fermi level, and states are counted down to −17 eV. A shell may have gaps between its marks, so its centre is a mean and needn't be a level. Weight in a distant band can pull a mark far out, and the centre too.", "Densities of states are of both spins, and are converged to about 5%, except beside narrow peaks and in dips. Those at the Fermi level are averaged over about 0.1 eV, so beside a steep edge they take in its tail.", "These states are calculated without spin–orbit coupling, which would split Bi 6p."], "caution": "Some of these results are doubtful; see the notes after them.", "values": {"filled_shells": {"Zn 3d": {"electrons_per_atom": 10.0, "centre_eV": -7.43, "lower_mark_eV": -7.5, "upper_mark_eV": -7.4}, "Bi 6s": {"electrons_per_atom": 1.9, "centre_eV": -11.55, "lower_mark_eV": -11.9, "upper_mark_eV": -6.6}, "Bi 6p": {"electrons_per_atom": 4.6, "centre_eV": -3.44, "lower_mark_eV": -5.8, "upper_mark_eV": -1.0}}, "states_at_the_fermi_level_per_eV_per_atom": 0.4, "mean_states_per_eV_per_atom_in_ranges_from_the_fermi_level": {"−1.5 to 0 eV": 0.35, "−0.3 to 0 eV": 0.34, "0 to 0.3 eV": 0.37, "0 to 1.5 eV": 0.42}, "shares_at_the_fermi_level_percent": {"Bi 6p": 10, "Bi 6s": 1, "the rest": 89}, "states_at_the_fermi_level_per_eV_per_atom_of_its_element": {"Zn 3d": 0.006, "Bi 6s": 0.025, "Bi 6p": 0.31}}, "structure": {"cell": {"a": 5.035, "b": 6.596, "c": 10.745}, "sites": [["Mg", "2a", 0, 0, 0], ["Mg", "2a", 0, 0, 0.4972], ["Mg", "4d", 0, 0.2307, 0.2495], ["Mg", "4e", 0.5, 0.2493, 0.0747], ["Zn", "2b", 0.5, 0, 0.3318], ["Bi", "2b", 0.5, 0, 0.823]], "relaxed_in": "r²SCAN", "starting_structure": "a calculated one from the Alexandria database"}, "ground_state": {"method": "r²SCAN", "program": "our DFT code", "energy_above_hull_meV_per_atom": 125, "magnetic_order": "none"}, "notes_on_the_results": {"notes": ["Within 1.5 eV of the Fermi level the density of states, per eV and atom and averaged over about 0.1 eV, is highest (0.48) at +1.05 eV. Within 1.5 eV of the Fermi level it is lowest (0.25) at −0.30 eV.", "The rest of the states lies in shells that aren't named, such as most elements' outer s, or in no orbital, as between the atoms. At the Fermi level it is so large that the named shells are a poor description. Most metals' empty p shells aren't projected on, so their neighbours' counts and shares take in part of that weight.", "The remaining notes are on the crystal's structure and ground state.", "Another structure of this formula, one from the Materials Project in space group Amm2 too but with its atoms arranged differently, lies 6 meV per atom below the crystal."]}, "run_times": {"this_property": ["Our DFT code, r²SCAN single point with density of states (8 atoms, 7×7×7 k-mesh, 1,872-point k-mesh for the density of states): 55 s on 16 vCPUs (Intel Xeon)."]}}